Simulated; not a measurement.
{"film": "RuAl", "face": "RuAl(110)", "precursor": "Ru(tmm)(CO)3", "co_reactants": ["AlH3(N(CH3)3)"], "abbreviations": {"tmm": "trimethylenemethane, C4H6"}, "about": "A calculated cycle of thermal atomic layer deposition (ALD), in growth on one face of the film itself, so it says nothing of nucleation on another material. Its values are calculated, and use a measurement only where they say so. The precursor and the process may never have been tried, and volatility wasn't calculated. * marks an adsorbed species, (g) a gas and (s) a solid. Formulas show which atoms are joined, and no multiple bonds.", "caveat": "In rev-vdW-DF2's tests of this slab with Cl, CO and an adatom, a finer k-mesh than the energies' moved an energy of adsorption by up to 0.007 eV (0.4%), a wider cell (where the site was the same) by 0.01 eV (0.6%), and more held layers by 0.05 eV (2.7%), where the percentages are of those energies' mean size. The clean slab has no moment in rev-vdW-DF2, but r²SCAN+rVV10 has a magnetic state that is 1 meV an atom lower, which isn't used.", "series": ["Thermal ALD on RuAl(110) with AlH3(N(CH3)3), in which the metal's precursor changes", "Thermal ALD on RuAl(110) from Ru(tmm)(CO)3, in which the co-reactant changes", "Thermal ALD from Ru(tmm)(CO)3 and AlH3(N(CH3)3), in which the film or its face changes"], "conditions": "Ru(tmm)(CO)3 at 10 Pa for 2 s, then AlH3(N(CH3)3) at 100 Pa for 10 s, each followed by 5 s in vacuum.", "method": {"slab": "The slab was cut from the crystal at rev-vdW-DF2's lattice (a = 2.993 Å), and is 6.3 Å thick, with its lowest 50% of atoms held and Al and Ru outermost. In rev-vdW-DF2 its surface energy is 42% above that of the lowest face that was tried, (100), at chemical potentials midway between those of the film's equilibria with its two neighbouring solids.", "dft": "Plane-wave PAW DFT in our DFT code. Each adsorbed fragment and each step was calculated alone on a slab about 11 to 14 Å wide. Learned potentials proposed poses and paths, and rev-vdW-DF2 gave the structures and the adsorbates' harmonic vibrations. r²SCAN+rVV10, optB88-vdW and RPBE are single points on those. optB88-vdW is close kin to rev-vdW-DF2, so their agreement shows little. RPBE has no dispersion, and can leave a molecule unbound on those structures, which acts as a false barrier to its landing, so its kinetics means little for bulky precursors.", "network": "The steps were listed by rule: the loss of each ligand, the scissions of small fragments, chosen transfers of H and of ligands, and the ways to volatile products. A step outside that list may be faster. A metal complex or silane that any of our cycles doses is taken only in the pose in which it lands, even where a step makes it on the face. Some have a form that is lower by 0.2 to about 2 eV, so such a step can be far too slow. A larger ligand breaks down only by the one or two routes that a rough search with the learned potential PET-MAD found easiest, and takes H in one order. That choice matters: for one Ru precursor, adding other cycles' carbon fragments cut the growth 7 to 600 times, and the precursor's own deposition thousands of times. The co-reactant by itself runs on all this cycle's steps, which depend on the precursor's ligands, so its own deposit, and whether growth counts as self-limited, can differ greatly between cycles on one face.", "rates": "Harmonic transition-state theory, on the adsorbates' own modes less a saddle's lowest, with those under 50 cm⁻¹ raised to that, and ideal gases with their full entropy. There's no tunnelling, and equivalent paths count once. Diffusion and a molecule's landing in its adsorbed state are assumed to have no barrier. An atom joins or leaves a solid, with no barrier, as a bare adatom. On a flat face a lone one usually lies well above the solid, so the last ligand may leave more easily at a real step or island. A metal atom can also do so with one of the face's O, as at a kink, and in a further run with one halogen. Either can give etching, which may or may not be real. Where DFT's layers of a compound film's own elements, or of Al or Zn, gather into islands, atoms also pass straight between those and the solids, which can speed etching as well as growth, though a step's values are a lone adatom's. Other atoms first have to leave theirs.", "simulation": "Our own mean-field rate equations, with 15 sites a nm² and nothing fitted to measurements, ran from the clean face for up to 100 cycles. Residues can go on building up for thousands, so even a growth that isn't marked as still changing may later fall, or stop. By-products never return, one with a metal, Si or B but no C or H leaves no faster than its vapour pressure in that functional allows (where it isn't also a reactant, and the calculated solids and 100 Pa of O2 can make it up; RPBE's is often many powers of ten above the others', and can give false etching), and the face keeps its structure. In a cycle, residues stay on top and block the face, and a solid that their chemical potentials favour is only noted. The precursor was also run by itself, on the steps that all its cycles on this face share, and once more with its metal's carbides, nitrides, oxides and phosphides free to grow and one atomic layer of the film within reach. Any carbon of its own can also become graphite, with no barrier, in a third such run, and in no other. In those three its own O, and its N except on a nitride, are crowded as its other fragments are. No other solid has a surface of its own, so the model can miss the growth of an oxide that ends a real window. The cycles ended sooner only where they repeated exactly, or were very slow to integrate. Any others are marked as still changing if their deposit varied by over 5% plus 0.005 atoms a nm² in the last 30, unless they swing. A swing's mean can depend on the time steps. The metal and each calculated compound of the film's two elements can grow, with no barrier to nucleation or to mixing, though a bare metal atom reaches a compound only through its pure solid, and one atomic layer of the earlier film can react in each cycle, or in the whole of a reactant's run by itself. Many windows rest on that depth. Bare foreign adatoms that are under 1e-20 a site name no solid, unless the face also holds islands of them, or bare carbon chains.", "crowding": "A fragment's binding weakens as in DFT's layers of it, or of one with the same two or more atoms other than H, and steeply beyond the densest, which a small cell can make too sharp for a large ligand. Any other, and NH3, is raised by the layer's spreading pressure times its van der Waals footprint, and if it's volatile by at most its binding. Any attraction in DFT's layers is left out, unless single atoms gather into islands. A gas with a calculated vapour pressure counts as volatile above 1e-4 Pa, a sharp switch that can itself start or stop the growth. Only this cycle's own layers lend their curves, so another cycle on this face may crowd the same fragment differently. A molecule that may lie on top of the layer takes almost no room, so one that evaporates slowly can pile up past a layer. A metal complex's saddle is raised as its reactants are, and any other by the mean of its two sides. There are no hydrogen bonds between unlike species, so NH3 and H2O are hindered too much. In 5678 of our rev-vdW-DF2 calculations of a fragment or a saddle in a layer of another, made after this rule was chosen, the mean rise was 0.52 eV, and 0.80 eV by this rule, whose mean error was 0.50 eV (77% of the rises' mean size). 40% of those layers were of O, CO, Cl or F, and 75% on pure metals. A full layer can jam, since a step's products need their whole size in it, which can give a false lack of growth. Growth can be very sensitive to those sizes: making one residue 7% smaller cut one cycle's a hundredfold, and giving fragments that differ only in H their own sizes, in place of one, moved some onsets by over 200 K, in several functionals alike. The model also assumes that H crowds only H, that bare metal atoms crowd only each other, that a co-reactant's own O, N, halogen, Si, B, Al or Zn species crowd only each other (but for O beside a halide or oxide precursor), and that all the rest crowd each other. In DFT's layers those groups do crowd each other. The assumption stands in for a real layer's defects and for reactions on top of it, so the groups' amounts can add up to more than a real face holds. One further run has a single group. Where a layer was calculated in two cells, and its lone fragment binds more strongly in the wider one than in the narrower, that gain is left out, as is any smaller repulsion. Once off its Al, the alane's amine is crowded with the precursor's residues, on its own layer's curve, but is raised by at most its binding."}, "checks_against_measurements": ["This model missed our pass mark against published processes (70% of each outcome right, and temperatures within 50 K, better than guessing their median and 75% in order). So did an earlier version, whose cases guided its changes. It ran at its own doses, on flat faces, and is fitted to no case, but wasn't built blind to any. Growth counted, self-limited or not, at any temperature that the paper tried, unless one foreign solid stayed favoured. The figures are rev-vdW-DF2's. Its new cases are too few for a pass. Of 6 processes that grew the metal, it grew it in 3, but all of those are just old cases with one more dose. In 6 that grew an oxide or a nitride, it grew no metal, but nothing else either. For 7 precursors, its temperatures of decomposition were a mean 219 K from the published ones (42% of the absolute temperature; +162 K with its sign), or 120 K (23%; +40 K) if their carbon can become graphite, against 85 K for guessing their median. Many of the published ones are only upper bounds, and one is disputed. On the old cases, which are no test of the changes, it grew the metal in 19 of the 24 that did (RPBE in 4, and rev-vdW-DF2 in 2 if every adsorbate crowds every other), and wrongly in 3 of the 11 that didn't. It was off by 78 K (16%; +58 K) in 18 lowest reported temperatures of growth, against 47 K for guessing, and by 267 K (50%; +255 K) in 8 of decomposition, or 126 K (24%; +37 K) with graphite, against 86 K. Temperatures outside 50 to 650 °C count as those ends, and without graphite 9 of the 15 precursors didn't decompose below 650 °C. Most of the processes that grew the metal burn the ligands of Ru, Rh or Ir, and none confirms the model's growth from a chloride, or of a silicide or an aluminide.", "The model also missed our pass mark on published processes for Co, Cu, Ni, Pt, W and four nitrides, with no silicide or aluminide among them. They were listed beforehand, but the model was then changed after runs on closely related cycles, and a few weren't calculated. In rev-vdW-DF2 it grew the metal in 13 of 15 that did (7 if every adsorbate crowds every other, and 4 in RPBE), though two of those were only a Cu precursor's own decomposition. The count stayed at 13 until more of nitrogen's steps were added, which made it 14, but that came after these results had been seen, so the gain is no test. It grew the metal in just 2 of 12 more that had been set aside as poorer tests. It grew a conducting nitride in 2 of 10 that did, and only from 450 °C. Of 28 that gave an oxide, another nitride or nothing, it wrongly grew the conductor in 11 (4 with that crowding), and nothing in 14. With O₂ or O₃ as the only co-reactant, all 12 processes of Co, Cu, Ni and W really gave oxides, but it gave the metal in 7. It was off by a mean 122 K (23% of the absolute temperature; +89 K with its sign) in 11 lowest reported temperatures of growth, most of all on the nitrides, against 79 K for guessing their median. In 11 temperatures of decomposition, many only bounds and none on Cu or Ni, it was off by 264 K (51%; +264 K), or 135 K (26%; +84 K) with graphite, against 66 K. Those figures count as 650 °C the 2 that didn't grow below that, and the 7 that didn't decompose (1 with graphite).", "Against the tabulated enthalpies of 26 whole reactions of 12 precursors (halides, carbonyls and RuO₄), for each molecule of precursor, the mean absolute error was 1.57 eV (47% of the mean size) in rev-vdW-DF2, 1.59 (47%) in r²SCAN+rVV10, 1.94 (57%) in optB88-vdW and 1.76 (52%) in RPBE. Every one was too far uphill in every method, so the methods' spread doesn't show this error. VASP repeated three of them in all but RPBE, and was a further 0.05 to 0.36 eV uphill (2% to 13% of the error). In rev-vdW-DF2, 93 differences between them of over 0.3 eV (5.1 on average) were 15% off, and 95% had the right sign. So rev-vdW-DF2 missed our pass mark (0.5 eV and 15%). For 3 that burn two precursors' ligands, the mean absolute error was 5.53 eV (8.9% of the mean size) in rev-vdW-DF2, 4.46 (7.1%) in r²SCAN+rVV10, 5.67 (9.1%) in optB88-vdW and 4.88 (7.8%) in RPBE. So rev-vdW-DF2 missed our pass mark (the same).", "Against 15 barriers of small molecules on Ru, Rh, Ir and NiAl, derived from measurements (three are those of functionals that match molecular beams, one of them RPBE), the mean absolute error was 0.41 eV (46% of the mean size) in rev-vdW-DF2, 0.50 (55%) in r²SCAN+rVV10, 0.35 (39%) in optB88-vdW and 0.16 (18%) in RPBE. On average rev-vdW-DF2 put the 7 from the gas 0.56 eV (77%) too low, the 5 splittings on the surface 0.29 eV (31%) too low and the 3 recombinations 0.28 eV (22%) too high. In rev-vdW-DF2, 29 differences between them of over 0.2 eV (0.87 on average) were 58% off, and 86% had the right sign. So rev-vdW-DF2 missed our pass mark (0.2 eV and 25%, with differences under 50% off and 85% right in sign). RPBE met it. Trends between faces are barely tested. No measured case had a halogen, a precursor or a large ligand, or was on Mo or a silicide.", "Against 9 binding energies of H, O and small molecules on Ru, Rh and Ir, derived from measurements, the mean absolute error was 0.33 eV (29% of the mean size) in rev-vdW-DF2, 0.49 (43%) in r²SCAN+rVV10, 0.33 (29%) in optB88-vdW and 0.29 (25%) in RPBE. In rev-vdW-DF2, all of them were too strong. RPBE's error is mostly that of NH₃ and two alkanes, which it binds too weakly or not at all. In rev-vdW-DF2, 7 differences between them of over 0.2 eV (0.61 on average) were 25% off, and 100% had the right sign. So rev-vdW-DF2 missed our pass mark (0.2 eV and 25%, with differences under 50% off and 85% right in sign). Trends between faces are barely tested. No measured case had a halogen, a precursor or a large ligand, or was on Mo or a compound."], "this_network": {"fragments": 96, "steps": {"with a saddle": 139, "with no saddle on their lowest proposed path": 2, "with an estimated top": 2, "dropped, since a fragment of theirs falls apart by itself": 1}, "layers": 20}, "how_steps_are_given": "Each functional's list is the reaction energy and the barrier (electronic, in eV), and log10 of the rate constant per second at 200, 300 and 400 °C. All are for the bare face, and count from reactants that lie apart, so crowding changes them. A rate is the constant times each reactant's coverage, and a landing's is for one site at its dose's pressure. The bonds and the prefactor are rev-vdW-DF2's, and the prefactor goes with the electronic barrier at 300 °C. The lists of fastest steps rank only scissions, chosen transfers and desorption, and not additions or most other reverse steps, which may be faster.", "cycle": {"simulation": "rev-vdW-DF2's at 175 °C", "outcome": "the cycles deposit an excess of the co-reactant's metal, off the film's composition, with solid C favoured; the co-reactant by itself, from the clean face, goes on depositing its own metal", "its last cycle's balance for each Ru atom, to two figures, without traces but with side reactions, which an endless supply of gas can make huge": "Ru(tmm)(CO)3(g) + 3e+07 AlH3(N(CH3)3)(g) → 0.095 Ru4Al13(s) + 0.61 RuAl6(s) + 3e+07 Al(s) + 3e+07 N(CH3)3(g) + 1.4 CH3CHCH2(g) + 1.4 HCN(g) + 3 CO(g) + 4.6e+07 H2(g) + 2.5 CH4(g)", "route": "One closed route along that cycle's net flows, for one unit of RuAl6. Others run beside it, so its net reaction needn't be the balance.", "net": {"reaction": "Ru(tmm)(CO)3(g) + 6 AlH3(N(CH3)3)(g) → RuAl6(s) + 6 N(CH3)3(g) + 4/3 CH3CHCH2(g) + 3 CO(g) + 8 H2(g)", "electronic energy, and free energy at 200, 300 and 400 °C with each gas at 1 bar, in eV": {"rev-vdW-DF2": [-0.34, -7.64, -9.07, -10.52], "r²SCAN+rVV10": [-0.28, -7.58, -9.01, -10.46], "optB88-vdW": [0.71, -6.58, -8.02, -9.46], "RPBE": [-2.05, -9.35, -10.78, -12.22]}, "agreement": "The functionals agree on the sign at 300 °C, where they differ by up to 2.76 eV, or 30% of its mean size.", "by_other_methods": {"about": "Enthalpy at 298 K, partly from measurement. The gases and the solid's free atoms are in each method, in Gaussians, with rev-vdW-DF2's vibrations. The atoms condense by their elements' measured enthalpies of sublimation (CRC Handbook, 2000), and a compound forms from its elements in rev-vdW-DF2. It has no spin–orbit coupling, whose lowering of a heavy atom would put deposition further downhill. No rate or simulation uses it. Against the tabulated enthalpies of 12 reductions of gaseous halides and oxides by H₂, the mean absolute error was 0.46 eV (20% of the mean size) in ωB97M-V, 0.55 (23%) in ωB97M(2) and 0.35 (15%) in CCSD(T). So ωB97M-V missed our pass mark (0.5 eV and 15%). On the 26 reactions by which the slabs' methods were checked, the mean absolute error was 0.72 eV (21% of the mean size) in ωB97M-V, 0.85 (25%) in ωB97M(2) and 0.32 (9.4%) in CCSD(T). On the 3 that burn ligands, the mean absolute error was 1.68 eV (2.7% of the mean size) in ωB97M-V, 1.68 (2.7%) in ωB97M(2) and 0.32 (2.1%) in CCSD(T) (on the 1 that gave a value). No scored case had Rh or Ir.", "enthalpy_at_25_°C_eV": {"CCSD(T)": -0.65, "ωB97M-V": -0.83, "ωB97M(2)": 0.09}}}, "doses": [{"dose": "Ru(tmm)(CO)3", "sum": "Ru(tmm)(CO)3(g) + 6 Al* → RuAl6(s) + CHCC* + 1/3 CCC* + 3 CO(g) + 5/2 H2(g)", "steps": [{"step": "Ru(tmm)(CO)3(g) → Ru(tmm)(CO)3*", "rev-vdW-DF2": [-3.09, 0.0, 3.7, 3.7, 3.6], "r²SCAN+rVV10": [-3.51, 0.0, 3.7, 3.7, 3.6], "optB88-vdW": [-2.9, 0.0, 3.7, 3.7, 3.6], "RPBE": [-0.92, 0.0, 3.7, 3.7, 3.6]}, {"step": "Ru(tmm)(CO)3* → Ru(CH2C(CH)CH2)(CO)3* + H*", "rev-vdW-DF2": [-1.48, 10.9, 11.3, 11.5], "r²SCAN+rVV10": [-1.9, 0.23, 11.6, 11.8, 12.0], "optB88-vdW": [-1.26, 0.4, 9.8, 10.3, 10.7], "RPBE": [-0.95, 0.43, 9.4, 10.0, 10.4], "bonds_at_the_saddle": "C–H 1.58 Å", "log10_prefactor": 13.8}, {"step": "Ru(CH2C(CH)CH2)(CO)3* → Ru(CO)3* + CH2C(CH)CH2*", "rev-vdW-DF2": [0.38, 0.73, 5.6, 6.9, 7.9], "r²SCAN+rVV10": [0.34, 0.75, 5.4, 6.7, 7.7], "optB88-vdW": [0.39, 0.7, 6.0, 7.2, 8.1], "RPBE": [0.21, 0.66, 6.4, 7.6, 8.4], "bonds_at_the_saddle": "Ru–C 2.62 Å", "log10_prefactor": 13.4}, {"step": "Ru(CO)3* → Ru(CO)2* + CO*", "rev-vdW-DF2": [-0.23, 0.09, 11.9, 12.0, 12.2], "r²SCAN+rVV10": [-0.16, 0.09, 11.8, 12.0, 12.1], "optB88-vdW": [-0.3, 0.06, 12.2, 12.3, 12.4], "RPBE": [-0.45, 0.07, 12.0, 12.1, 12.2], "bonds_at_the_saddle": "Ru–C 2.35 Å", "log10_prefactor": 12.8}, {"step": "CH2C(CH)CH2* → CH2C(C)CH2* + H*", "rev-vdW-DF2": [-0.03, 0.58, 7.7, 8.6, 9.3], "r²SCAN+rVV10": [-0.12, 0.63, 7.2, 8.2, 9.0], "optB88-vdW": [0.02, 0.63, 7.2, 8.2, 9.0], "RPBE": [0.0, 0.66, 6.8, 7.9, 8.7], "bonds_at_the_saddle": "C–H 1.61 Å", "log10_prefactor": 13.8}, {"step": "CH2C(C)CH2* → CH2C(C)CH* + H*", "rev-vdW-DF2": [-0.04, 0.67, 7.3, 8.3, 9.0], "r²SCAN+rVV10": [-0.18, 0.65, 7.5, 8.4, 9.1], "optB88-vdW": [0.03, 0.74, 6.4, 7.6, 8.4], "RPBE": [0.02, 0.75, 6.4, 7.5, 8.4], "bonds_at_the_saddle": "C–H 1.60 Å", "log10_prefactor": 14.1}, {"step": "CH2C(C)CH* → CH2CC* + CH*", "rev-vdW-DF2": [-0.52, 0.44, 9.0, 9.8, 10.3], "r²SCAN+rVV10": [-0.57, 0.44, 9.1, 9.8, 10.4], "optB88-vdW": [-0.52, 0.44, 9.0, 9.8, 10.3], "RPBE": [-0.52, 0.48, 8.6, 9.5, 10.1], "bonds_at_the_saddle": "C–C 2.02 Å", "log10_prefactor": 13.7}, {"step": "Ru(CO)2* → Ru(CO)* + CO*", "rev-vdW-DF2": [0.37, 0.37, 9.3, 10.0, 10.5], "r²SCAN+rVV10": [0.47, 0.47, 8.8, 9.6, 10.2], "optB88-vdW": [0.3, 0.3, 10.0, 10.6, 11.0], "RPBE": [0.12, 0.19, 11.2, 11.6, 11.9], "bonds_at_the_saddle": "Ru–C 3.16 Å", "log10_prefactor": 13.3}, {"step": "CH2CC* → CHCC* + H*", "rev-vdW-DF2": [-0.17, 0.47, 9.0, 9.7, 10.1], "r²SCAN+rVV10": [-0.34, 0.41, 9.6, 10.2, 10.6], "optB88-vdW": [-0.1, 0.55, 8.1, 8.9, 9.5], "RPBE": [-0.06, 0.56, 8.0, 8.9, 9.4], "bonds_at_the_saddle": "C–H 1.52 Å", "log10_prefactor": 13.8}, {"step": "Ru(CO)* → Ru* + CO*", "note": "Its lowest proposed path had no saddle. Any further barrier is the height of a pose on that path over the lowest one.", "rev-vdW-DF2": [-0.49, 0.0, 13.0, 13.1, 13.1], "r²SCAN+rVV10": [-0.41, 0.0, 13.0, 13.1, 13.1], "optB88-vdW": [-0.53, 0.0, 13.0, 13.1, 13.1], "RPBE": [-0.58, 0.0, 13.0, 13.1, 13.1], "log10_prefactor": 13.1}, {"step": "CO* → CO(g)", "times": "3", "rev-vdW-DF2": [2.26, 2.26, -7.7, -3.7, -0.9], "r²SCAN+rVV10": [2.42, 2.42, -9.4, -5.1, -2.1], "optB88-vdW": [2.2, 2.2, -7.1, -3.2, -0.5], "RPBE": [1.9, 1.9, -3.9, -0.5, 1.8], "log10_prefactor": 16.2}, {"step": "CH* → C* + H*", "times": "1/3", "rev-vdW-DF2": [-0.02, 0.95, 4.3, 5.9, 7.0], "r²SCAN+rVV10": [-0.11, 0.96, 4.2, 5.8, 6.9], "optB88-vdW": [0.02, 1.0, 3.8, 5.5, 6.6], "RPBE": [0.03, 1.01, 3.7, 5.4, 6.6], "bonds_at_the_saddle": "C–H 1.61 Å", "log10_prefactor": 14.3}, {"step": "2 CH* → C2H2*", "times": "1/3", "rev-vdW-DF2": [0.08, 1.38, -2.6, 0.0, 1.8], "r²SCAN+rVV10": [0.22, 1.51, -4.0, -1.2, 0.8], "optB88-vdW": [0.03, 1.34, -2.1, 0.4, 2.2], "RPBE": [0.1, 1.41, -2.9, -0.3, 1.6], "bonds_at_the_saddle": "C–C 2.08 Å", "log10_prefactor": 12.1}, {"step": "C2H2* → CHC* + H*", "times": "1/3", "rev-vdW-DF2": [0.31, 1.27, 2.0, 4.1, 5.7], "r²SCAN+rVV10": [0.24, 1.32, 1.4, 3.6, 5.2], "optB88-vdW": [0.33, 1.31, 1.5, 3.7, 5.3], "RPBE": [0.37, 1.26, 2.1, 4.2, 5.7], "bonds_at_the_saddle": "C–H 1.53 Å", "log10_prefactor": 15.3}, {"step": "CHC* → C2* + H*", "times": "1/3", "rev-vdW-DF2": [0.3, 1.2, 2.0, 4.0, 5.5], "r²SCAN+rVV10": [0.21, 1.2, 2.0, 4.0, 5.5], "optB88-vdW": [0.31, 1.24, 1.6, 3.7, 5.2], "RPBE": [0.38, 1.21, 2.0, 4.0, 5.5], "bonds_at_the_saddle": "C–H 1.50 Å", "log10_prefactor": 14.6}, {"step": "C2* + C* → CCC*", "times": "1/3", "rev-vdW-DF2": [0.3, 1.3, -0.9, 1.5, 3.2], "r²SCAN+rVV10": [0.37, 1.39, -1.9, 0.7, 2.5], "optB88-vdW": [0.32, 1.32, -1.2, 1.3, 3.0], "RPBE": [0.2, 1.22, -0.1, 2.1, 3.7], "bonds_at_the_saddle": "C–C 1.98 Å", "log10_prefactor": 12.9}, {"step": "2 H* → H2*, with no saddle by assumption", "times": "5/2", "note": "Many starts of H2* fell apart as they relaxed on the learned potential PET-MAD, so the simulation lets it split and rejoin with no saddle, beside any path that has one. DFT didn't test that.", "reaction_energy_eV": {"rev-vdW-DF2": 0.52, "r²SCAN+rVV10": 0.66, "optB88-vdW": 0.5, "RPBE": 0.49}}, {"step": "H2* → H2(g)", "times": "5/2", "rev-vdW-DF2": [0.78, 0.78, 6.4, 7.8, 8.7], "r²SCAN+rVV10": [0.94, 0.94, 4.7, 6.4, 7.5], "optB88-vdW": [0.69, 0.69, 7.4, 8.6, 9.4], "RPBE": [0.56, 0.56, 8.7, 9.7, 10.4], "log10_prefactor": 14.7}, {"step": "Ru* → Ru(s)", "reaction_energy_eV": {"rev-vdW-DF2": -1.53, "r²SCAN+rVV10": -1.58, "optB88-vdW": -1.46, "RPBE": -1.42}}, {"step": "1/6 Ru(s) + Al* → 1/6 RuAl6(s)", "times": "6", "reaction_energy_eV": {"rev-vdW-DF2": 0.51, "r²SCAN+rVV10": 0.47, "optB88-vdW": 0.54, "RPBE": 0.26}}]}, {"dose": "AlH3(N(CH3)3)", "sum": "6 AlH3(N(CH3)3)(g) + CHCC* + 1/3 CCC* → 6 Al* + 6 N(CH3)3(g) + 4/3 CH3CHCH2(g) + 11/2 H2(g)", "steps": [{"step": "AlH3(N(CH3)3)(g) → AlH3(N(CH3)3)*", "times": "6", "rev-vdW-DF2": [-3.71, 0.0, 4.9, 4.9, 4.9], "r²SCAN+rVV10": [-4.13, 0.0, 4.9, 4.9, 4.9], "optB88-vdW": [-3.58, 0.0, 4.9, 4.9, 4.9], "RPBE": [-2.74, 0.0, 4.9, 4.9, 4.9]}, {"step": "AlH3(N(CH3)3)* → AlH3* + N(CH3)3*", "times": "6", "rev-vdW-DF2": [0.11, 0.72, 6.9, 8.1, 9.0], "r²SCAN+rVV10": [0.08, 0.74, 6.6, 7.9, 8.8], "optB88-vdW": [0.15, 0.71, 6.9, 8.2, 9.0], "RPBE": [0.31, 0.67, 7.4, 8.5, 9.3], "bonds_at_the_saddle": "Al–N 3.63 Å", "log10_prefactor": 14.4}, {"step": "N(CH3)3* → N(CH3)3(g)", "times": "6", "rev-vdW-DF2": [1.11, 1.11, 6.0, 7.9, 9.1], "r²SCAN+rVV10": [1.25, 1.25, 4.5, 6.6, 8.1], "optB88-vdW": [1.16, 1.16, 5.5, 7.4, 8.7], "RPBE": [0.13, 0.13, 13.0, 13.1, 13.1], "log10_prefactor": 17.7}, {"step": "AlH3* → AlH2* + H*", "times": "6", "rev-vdW-DF2": [0.04, 0.04, 12.3, 12.4, 12.6], "r²SCAN+rVV10": [0.02, 0.04, 12.6, 12.7, 12.8], "optB88-vdW": [0.05, 0.05, 12.2, 12.4, 12.5], "RPBE": [0.07, 0.07, 12.0, 12.2, 12.3], "bonds_at_the_saddle": "Al–H 2.45 Å", "log10_prefactor": 12.8}, {"step": "AlH2* → AlH* + H*", "times": "6", "rev-vdW-DF2": [-0.13, 0.06, 12.9, 13.0, 13.0], "r²SCAN+rVV10": [-0.18, 0.06, 12.8, 12.9, 13.0], "optB88-vdW": [-0.05, 0.07, 12.8, 12.9, 12.9], "RPBE": [0.01, 0.07, 12.8, 12.9, 13.0], "bonds_at_the_saddle": "Al–H 2.51 Å", "log10_prefactor": 13.5}, {"step": "AlH* → Al* + H*", "times": "6", "rev-vdW-DF2": [-0.24, 0.02, 13.0, 13.1, 13.1], "r²SCAN+rVV10": [-0.27, 0.02, 13.0, 13.1, 13.1], "optB88-vdW": [-0.23, 0.03, 13.0, 13.1, 13.1], "RPBE": [-0.21, 0.02, 13.0, 13.1, 13.1], "bonds_at_the_saddle": "Al–H 2.25 Å", "log10_prefactor": 13.2}, {"step": "CCC* + H* → CHCC*", "times": "1/3", "rev-vdW-DF2": [-0.17, 0.74, 5.5, 6.9, 7.9], "r²SCAN+rVV10": [-0.06, 0.83, 4.5, 6.1, 7.2], "optB88-vdW": [-0.23, 0.75, 5.4, 6.8, 7.8], "RPBE": [-0.24, 0.74, 5.5, 6.9, 7.9], "bonds_at_the_saddle": "C–H 1.55 Å", "log10_prefactor": 13.4}, {"step": "CHCC* + H* → CH2CC*", "times": "4/3", "rev-vdW-DF2": [0.17, 0.64, 6.0, 7.3, 8.1], "r²SCAN+rVV10": [0.34, 0.75, 4.9, 6.3, 7.3], "optB88-vdW": [0.1, 0.65, 5.9, 7.2, 8.1], "RPBE": [0.06, 0.63, 6.2, 7.4, 8.3], "bonds_at_the_saddle": "C–H 1.52 Å", "log10_prefactor": 12.9}, {"step": "CH2CC* + H* → CH3CC*", "times": "4/3", "rev-vdW-DF2": [-0.13, 0.63, 6.2, 7.5, 8.3], "r²SCAN+rVV10": [-0.04, 0.66, 6.0, 7.2, 8.1], "optB88-vdW": [-0.2, 0.65, 6.0, 7.3, 8.2], "RPBE": [-0.21, 0.61, 6.5, 7.7, 8.5], "bonds_at_the_saddle": "C–H 1.61 Å", "log10_prefactor": 13.0}, {"step": "CH3CC* + H* → CH3CCH*", "times": "4/3", "rev-vdW-DF2": [-0.25, 0.81, 5.9, 7.4, 8.5], "r²SCAN+rVV10": [-0.18, 0.96, 4.3, 6.1, 7.4], "optB88-vdW": [-0.28, 0.82, 5.8, 7.3, 8.4], "RPBE": [-0.3, 0.61, 8.1, 9.2, 10.0], "bonds_at_the_saddle": "C–H 1.48 Å", "log10_prefactor": 14.5}, {"step": "CH3CCH* + H* → CH3CHCH*", "times": "4/3", "rev-vdW-DF2": [0.76, 1.18, -0.7, 1.6, 3.2], "r²SCAN+rVV10": [0.94, 1.27, -1.7, 0.8, 2.6], "optB88-vdW": [0.68, 1.15, -0.4, 1.9, 3.5], "RPBE": [0.58, 1.09, 0.2, 2.4, 3.9], "bonds_at_the_saddle": "C–H 1.17 Å", "log10_prefactor": 12.0}, {"step": "CH3CHCH* + H* → CH3CHCH2*", "times": "4/3", "rev-vdW-DF2": [0.22, 0.46, 8.1, 9.0, 9.6], "r²SCAN+rVV10": [0.32, 0.57, 7.0, 8.1, 8.8], "optB88-vdW": [0.17, 0.47, 8.1, 9.0, 9.6], "RPBE": [0.19, 0.46, 8.2, 9.1, 9.7], "bonds_at_the_saddle": "C–H 1.57 Å", "log10_prefactor": 13.1}, {"step": "CH3CHCH2* → CH3CHCH2(g)", "times": "4/3", "rev-vdW-DF2": [1.37, 1.37, 3.2, 5.6, 7.3], "r²SCAN+rVV10": [1.55, 1.55, 1.2, 4.0, 6.0], "optB88-vdW": [1.27, 1.27, 4.2, 6.5, 8.1], "RPBE": [0.47, 0.47, 12.8, 13.1, 13.1], "log10_prefactor": 17.7}, {"step": "2 H* → H2*", "times": "11/2", "rev-vdW-DF2": [0.52, 0.54, 7.8, 8.9, 9.7], "r²SCAN+rVV10": [0.66, 0.67, 6.3, 7.7, 8.7], "optB88-vdW": [0.5, 0.53, 8.0, 9.1, 9.9], "RPBE": [0.49, 0.51, 8.1, 9.2, 10.0], "bonds_at_the_saddle": "H–H 1.18 Å", "log10_prefactor": 13.7}, {"step": "H2* → H2(g)", "times": "11/2", "values": "as above"}]}]}, "competing_reactions": {"fastest_steps_of_each_reactant_and_ligand": {"Ru(tmm)(CO)3*": [{"step": "Ru(tmm)(CO)3* → Ru(tmm)(CO)2* + CO*", "rev-vdW-DF2": [-1.35, 0.0, 13.0, 13.1, 13.1], "r²SCAN+rVV10": [-1.64, 0.0, 13.0, 13.1, 13.1], "optB88-vdW": [-1.25, 0.0, 13.0, 13.1, 13.1], "RPBE": [-1.25, 0.0, 13.0, 13.1, 13.1], "bonds_at_the_saddle": "Ru–C 3.14 Å", "log10_prefactor": 13.1}, {"step": "Ru(tmm)(CO)3* → Ru(CO)3* + tmm*", "note": "Its top is the highest of several saddles.", "rev-vdW-DF2": [-1.09, 0.22, 11.1, 11.4, 11.6], "r²SCAN+rVV10": [-1.37, 0.12, 12.3, 12.3, 12.4], "optB88-vdW": [-0.96, 0.28, 10.6, 10.9, 11.2], "RPBE": [-0.86, 0.34, 9.8, 10.3, 10.7], "bonds_at_the_saddle": "Ru–C 2.21 Å", "log10_prefactor": 13.4}, {"step": "Ru(tmm)(CO)3* → Ru(CH2C(CH)CH2)(CO)3* + H*", "values": "as above"}, {"step": "Ru(tmm)(CO)3* → Ru(tmm)(CO)3(g)", "rev-vdW-DF2": [3.09, 3.09, -13.8, -8.1, -4.1], "r²SCAN+rVV10": [3.51, 3.51, -18.2, -11.7, -7.2], "optB88-vdW": [2.9, 2.9, -11.7, -6.3, -2.6], "RPBE": [0.92, 0.92, 9.4, 11.1, 12.2], "log10_prefactor": 19.2}], "AlH3(N(CH3)3)*": [{"step": "AlH3(N(CH3)3)* → AlH2(N(CH3)3)* + H*", "rev-vdW-DF2": [-0.33, 0.07, 12.9, 13.0, 13.0], "r²SCAN+rVV10": [-0.51, 0.07, 12.8, 12.9, 13.0], "optB88-vdW": [-0.22, 0.09, 12.7, 12.8, 12.9], "RPBE": [-0.31, 0.08, 12.8, 12.9, 13.0], "bonds_at_the_saddle": "Al–H 2.48 Å", "log10_prefactor": 13.6}, {"step": "AlH3(N(CH3)3)* → AlH3* + N(CH3)3*", "values": "as above"}, {"step": "AlH3(N(CH3)3)* → AlH3(N(CH3)3)(g)", "rev-vdW-DF2": [3.71, 3.71, -21.8, -15.1, -10.4], "r²SCAN+rVV10": [4.13, 4.13, -26.4, -18.8, -13.6], "optB88-vdW": [3.58, 3.58, -20.4, -13.9, -9.4], "RPBE": [2.74, 2.74, -11.5, -6.5, -3.1], "log10_prefactor": 17.5}], "tmm*": [{"step": "tmm* → CH2C(CH)CH2* + H*", "rev-vdW-DF2": [0.0, 0.51, 9.1, 9.7, 10.2], "r²SCAN+rVV10": [-0.18, 0.42, 10.1, 10.6, 10.9], "optB88-vdW": [0.09, 0.61, 8.0, 8.9, 9.5], "RPBE": [0.11, 0.62, 7.9, 8.8, 9.4], "bonds_at_the_saddle": "C–H 1.59 Å", "log10_prefactor": 14.2}], "CO*": [{"step": "CO* → C* + O*", "rev-vdW-DF2": [-0.01, 1.72, -5.9, -2.8, -0.6], "r²SCAN+rVV10": [-0.24, 1.76, -6.2, -3.1, -0.8], "optB88-vdW": [0.01, 1.74, -6.1, -3.0, -0.8], "RPBE": [0.45, 2.13, -10.2, -6.3, -3.6], "bonds_at_the_saddle": "C–O 1.71 Å", "log10_prefactor": 12.4}, {"step": "CO* → CO(g)", "values": "as above"}], "N(CH3)3*": [{"step": "N(CH3)3* → CH3N(CH2)CH3* + H*", "rev-vdW-DF2": [-0.24, 0.6, 7.7, 8.6, 9.2], "r²SCAN+rVV10": [-0.4, 0.58, 7.8, 8.7, 9.3], "optB88-vdW": [-0.07, 0.71, 6.5, 7.6, 8.3], "RPBE": [-0.03, 0.77, 5.9, 7.1, 7.9], "bonds_at_the_saddle": "C–H 1.50 Å", "log10_prefactor": 13.8}, {"step": "N(CH3)3* → N(CH3)3(g)", "values": "as above"}]}, "the_precursor_alone": {"about": "One dose and purge of the precursor on the clean face at 400 °C, in rev-vdW-DF2's simulation.", "gases_given_off_less_taken_up_per_nm2": {"CO(g)": 12, "H2(g)": 12, "Ru(tmm)(CO)3(g)": -4.0}, "left_on_each_nm2": {"CCC*": 5.3, "Al*": 0.15}, "one_of_its_routes": "Ru(tmm)(CO)3(g) → Ru(s) + 4/3 CCC* + 3 CO(g) + 3 H2(g)", "steps": [{"step": "Ru(tmm)(CO)3(g) → Ru(tmm)(CO)3*", "values": "as above"}, {"step": "Ru(tmm)(CO)3* → Ru(tmm)(CO)2* + CO*", "values": "as above"}, {"step": "Ru(tmm)(CO)2* → Ru(tmm)(CO)* + CO*", "rev-vdW-DF2": [-0.28, 0.25, 10.3, 10.8, 11.1], "r²SCAN+rVV10": [-0.11, 9.9, 10.5, 10.8], "optB88-vdW": [-0.38, 0.22, 10.6, 11.0, 11.3], "RPBE": [-0.66, 0.23, 10.5, 11.0, 11.3], "bonds_at_the_saddle": "Ru–C 2.42 Å", "log10_prefactor": 13.0}, {"step": "Ru(tmm)(CO)* → Ru(tmm)* + CO*", "rev-vdW-DF2": [-0.2, 0.25, 9.9, 10.4, 10.7], "r²SCAN+rVV10": [-0.19, 0.21, 10.4, 10.8, 11.0], "optB88-vdW": [-0.2, 0.26, 9.9, 10.3, 10.7], "RPBE": [-0.26, 0.27, 9.7, 10.2, 10.6], "bonds_at_the_saddle": "Ru–C 2.86 Å", "log10_prefactor": 12.6}, {"step": "Ru(tmm)* → Ru(CH2C(CH)CH2)* + H*", "rev-vdW-DF2": [-0.18, 0.28, 11.2, 11.6, 11.8], "r²SCAN+rVV10": [-0.26, 11.1, 11.5, 11.7], "optB88-vdW": [-0.13, 0.33, 10.6, 11.1, 11.4], "RPBE": [-0.13, 0.32, 10.7, 11.2, 11.5], "bonds_at_the_saddle": "C–H 1.62 Å", "log10_prefactor": 14.0}, {"step": "Ru(CH2C(CH)CH2)* → Ru* + CH2C(CH)CH2*", "rev-vdW-DF2": [0.56, 1.03, 1.8, 3.7, 5.1], "r²SCAN+rVV10": [0.56, 1.11, 1.0, 3.1, 4.5], "optB88-vdW": [0.56, 1.02, 1.9, 3.8, 5.2], "RPBE": [0.63, 1.09, 1.1, 3.2, 4.6], "bonds_at_the_saddle": "Ru–C 3.01 Å", "log10_prefactor": 12.8}, {"step": "CH2C(CH)CH2* → CH2C(C)CH2* + H*", "values": "as above"}, {"step": "CH2C(C)CH2* → CH2C(C)CH* + H*", "values": "as above"}, {"step": "CH2C(C)CH* → CH2CC* + CH*", "values": "as above"}, {"step": "CH2CC* → CHCC* + H*", "values": "as above"}, {"step": "CHCC* → CCC* + H*", "rev-vdW-DF2": [0.17, 0.91, 4.9, 6.4, 7.4], "r²SCAN+rVV10": [0.06, 0.89, 5.1, 6.6, 7.6], "optB88-vdW": [0.23, 0.98, 4.1, 5.7, 6.9], "RPBE": [0.24, 0.98, 4.1, 5.8, 6.9], "bonds_at_the_saddle": "C–H 1.55 Å", "log10_prefactor": 14.4}, {"step": "CO* → CO(g)", "times": "3", "values": "as above"}, {"step": "CH* → C* + H*", "times": "1/3", "values": "as above"}, {"step": "2 CH* → C2H2*", "times": "1/3", "values": "as above"}, {"step": "C2H2* → CHC* + H*", "times": "1/3", "values": "as above"}, {"step": "CHC* → C2* + H*", "times": "1/3", "values": "as above"}, {"step": "C2* + C* → CCC*", "times": "1/3", "values": "as above"}, {"step": "2 H* → H2*, with no saddle by assumption", "times": "3", "values": "as above"}, {"step": "H2* → H2(g)", "times": "3", "values": "as above"}, {"step": "Ru* → Ru(s)", "values": "as above"}]}, "by_thermodynamics": {"about": "Each reactant's most favourable overall reaction by itself or with the film, whatever its rate, among the calculated solids and this network's gases, by rev-vdW-DF2's free energy at 300 °C.", "Ru(tmm)(CO)3": {"reaction": "2 RuAl(s) + Ru(tmm)(CO)3(g) → Al2O3(s) + 3 Ru(s) + 11/2 C(s) + 3/2 CH4(g)", "electronic energy, and free energy at 200, 300 and 400 °C with each gas at 1 bar, in eV": {"rev-vdW-DF2": [-11.11, -10.55, -10.43, -10.3], "r²SCAN+rVV10": [-11.76, -11.2, -11.08, -10.95], "optB88-vdW": [-11.56, -11.0, -10.88, -10.75], "RPBE": [-7.97, -7.41, -7.29, -7.16]}, "agreement": "The functionals agree on the sign at 300 °C, where they differ by up to 3.79 eV, or 38% of its mean size."}, "AlH3(N(CH3)3)": {"reaction": "AlH3(N(CH3)3)(g) → AlN(s) + 3 CH4(g)", "electronic energy, and free energy at 200, 300 and 400 °C with each gas at 1 bar, in eV": {"rev-vdW-DF2": [-4.87, -5.97, -6.21, -6.44], "r²SCAN+rVV10": [-5.29, -6.39, -6.63, -6.86], "optB88-vdW": [-4.94, -6.04, -6.27, -6.5], "RPBE": [-4.98, -6.09, -6.32, -6.55]}, "agreement": "The functionals agree on the sign at 300 °C, where they differ by up to 0.42 eV, or 7% of its mean size."}}, "decomposition_in_the_gas": {"method": "Single points in Gaussian bases in our DFT code, on PBE0-D3(BJ) structures, for the single steps that a search with the learned potential OrbMol-v2 found likeliest. Saddles have transition-state theory's rates, and bonds that break without one a ceiling, from rejoining at every collision. The rates are for 10 Pa of the vapour in 100 Pa of N2, and are forward ones alone, so less is lost where the products rejoin. Surfaces, chains and routes of several steps aren't counted, and can be far faster. Against 5 measured rates of silanes' and aluminium alkyls' eliminations at high pressure, the rates were off by a mean factor of 18.1 in ωB97M-V, 19.8 in PBE0-D3(BJ) and 86.0 in r²SCAN-D4. As free-energy barriers, in ωB97M-V, 8 differences between them of over 0.2 eV (0.68 on average) were 29% off, and 100% had the right sign. So ωB97M-V missed our pass mark (tenfold, with differences under 50% off and 85% right in sign). No transition metal's rate was checked, nor the slowing at low pressure. These rates aren't in the simulation.", "Ru(tmm)(CO)3": {"fastest_at_400_°C": "Ru(tmm)(CO)3 → Ru(tmm)(CO)2 + CO", "log10 of a ceiling on the calculated channels' forward rate per second at 200, 300 and 400 °C": {"ωB97M-V": [-0.9, 2.5, 4.6], "PBE0-D3(BJ)": [-3.2, 0.6, 3.2], "r²SCAN-D4": [-3.7, 0.2, 2.9], "ωB97M(2)": [-2.6, 1.1, 3.6], "CCSD(T)": [-1.5, 2.0, 4.3]}}, "AlH3(N(CH3)3)": {"fastest_at_400_°C": "AlH3(N(CH3)3) → AlH3 + N(CH3)3", "log10 of a ceiling on the calculated channels' forward rate per second at 200, 300 and 400 °C": {"ωB97M-V": [2.3, 4.2, 5.3], "PBE0-D3(BJ)": [2.3, 4.2, 5.3], "r²SCAN-D4": [2.0, 4.1, 5.2], "ωB97M(2)": [2.2, 4.2, 5.3], "CCSD(T)": [2.1, 4.1, 5.3]}}}}, "simulated_growth": {"about": "Simulated every 25 °C. Growth is the metal's atoms a nm² in the last cycle, and counts from 0.15. It's unlimited, as in chemical vapour deposition, if it's over 30 or if a dose of the precursor by itself still deposits over a quarter as much after 200 to 1,900 s of it, on the shared steps, which lack any traps or routes that this cycle's add. That deposit may then still be changing, by tenfold or more. What one reactant deposits otherwise is named at about that share, and etching is a net loss of the metal. Such rates assume an endless supply of gas. Self-limited growth needn't be saturated, since the cycle may clear the residues that stop a reactant by itself. A window is where growth is self-limited, the metal's share of the deposit is within 9 at.% of the film's, the precursor doesn't go on depositing with its residues, and no foreign solid is named. One is named only if it's favoured at the end of every dose (in unlimited growth, of the precursor's), among the elements and the incomplete set of compounds, nearly all binary, that were calculated. The face also has to hold over one atom a nm² of each of its foreign elements, even if only in whole ligands, so a solid may be favoured within a window too. Of several, the one that gains most for each of its atoms is named, though another may be more stable. All four functionals put every checked deposition from a halide, a carbonyl or RuO4 too far uphill, by about half of its enthalpy's mean size, so a lack of growth, or etching, may be false even where they agree.", "doubt": "The precursor's carbon has no sink in the model's main runs, so any that stays shuts the face, and limits the growth by assumption. A lack of deposition by the precursor alone, or a window's upper end, is therefore no sign that it's stable. In the other limit, if its carbon can also become graphite with no barrier, which may be too easy, the precursor alone first goes on depositing at 150 °C in rev-vdW-DF2. Only bare C atoms and chains become graphite, so any other fragments can jam the face, and delay that by over 100 K. In rev-vdW-DF2 at 250 to 400 °C a dose converts or removes nearly all of the main solid in the one layer within reach, so with a deeper reach it might go on.", "rev-vdW-DF2": {"outcomes": {"50 to 150 °C": "the cycles deposit an excess of the co-reactant's metal, with solid Al2O3 favoured; the co-reactant by itself, from the clean face, goes on depositing its own metal", "175 to 225 °C": "the cycles deposit an excess of the co-reactant's metal, off the film's composition, with solid C favoured; the co-reactant by itself, from the clean face, goes on depositing its own metal", "250 to 475 °C": "the cycles deposit an excess of the co-reactant's metal, off the film's composition, with solid C favoured; a dose converts or removes nearly all of the main solid within reach, so the amounts may depend on that assumed depth; the co-reactant by itself, from the clean face, goes on depositing its own metal", "500 to 650 °C": "the cycles deposit an excess of the co-reactant's metal, off the film's composition, with solid C favoured; the co-reactant by itself, from the clean face, goes on depositing its own metal"}, "°C": [100, 150, 200, 250, 300, 350, 400], "Ru in a cycle": [0.0065, 0.11, 1.1, 2.9, 2.8, 2.9, 2.9], "Al in a cycle": [3400000, 9800000, 11000000, 12000000, 12000000, 11000000, 11000000], "Ru from the precursor alone, with no sink for its carbon": [0.011, 0, 0, 0, 0, 0, 0], "Ru from the precursor alone, if its residues can form solids, and its carbon graphite, with no barrier": [0.015, 0.33, 9.9, 170, 1400, 7600, 36000], "atoms from AlH3(N(CH3)3) alone, in one dose after a long exposure of the clean face": [3400000, 9800000, 11000000, 12000000, 12000000, 11000000, 11000000], "C left in broken ligands by its first dose": [6.3, 6.4, 16, 16, 16, 16, 16]}, "r²SCAN+rVV10": {"outcomes": {"50 to 150 °C": "the cycles deposit an excess of the co-reactant's metal, with solid Al2O3 favoured; the co-reactant by itself, from the clean face, goes on depositing its own metal", "175 °C": "the cycles deposit an excess of the co-reactant's metal, with solid Al4C3 favoured; the co-reactant by itself, from the clean face, goes on depositing its own metal", "200 to 250 °C": "the cycles deposit an excess of the co-reactant's metal, off the film's composition, with solid Al4C3 favoured; the co-reactant by itself, from the clean face, goes on depositing its own metal", "275 °C": "the cycles deposit an excess of the co-reactant's metal, off the film's composition, with solid C favoured; the co-reactant by itself, from the clean face, goes on depositing its own metal", "300 to 325 °C": "the cycles deposit an excess of the co-reactant's metal, off the film's composition, with solid C favoured; a dose converts or removes nearly all of the main solid within reach, so the amounts may depend on that assumed depth; the co-reactant by itself, from the clean face, goes on depositing its own metal", "350 to 650 °C": "the cycles deposit an excess of the co-reactant's metal, off the film's composition, with solid C favoured; the co-reactant by itself, from the clean face, goes on depositing its own metal"}, "°C": [100, 150, 200, 250, 300, 350, 400], "Ru in a cycle": [0, 0.058, 0.19, 1.3, 3.4, 2.8, 2.8], "Al in a cycle": [2100000, 9100000, 11000000, 12000000, 12000000, 11000000, 11000000], "Ru from the precursor alone, with no sink for its carbon": [0, 0.015, 0, 0, 0, 0, 0], "Ru from the precursor alone, if its residues can form solids, and its carbon graphite, with no barrier": [0.018, 0.19, 2.1, 41, 550, 4300, 19000], "atoms from AlH3(N(CH3)3) alone, in one dose after a long exposure of the clean face": [2100000, 9100000, 11000000, 12000000, 12000000, 11000000, 11000000], "C left in broken ligands by its first dose": [6.8, 6.5, 9.1, 16, 16, 16, 16]}, "optB88-vdW": {"outcomes": {"50 to 125 °C": "the cycles deposit an excess of the co-reactant's metal, with solid Al2O3 favoured; the co-reactant by itself, from the clean face, goes on depositing its own metal", "150 °C": "the cycles deposit an excess of the co-reactant's metal, off the film's composition, with solid Al2O3 favoured; the co-reactant by itself, from the clean face, goes on depositing its own metal", "175 to 200 °C": "the cycles deposit an excess of the co-reactant's metal, off the film's composition, with solid Al4C3 favoured; the co-reactant by itself, from the clean face, goes on depositing its own metal", "225 °C": "the cycles deposit an excess of the co-reactant's metal, off the film's composition, with solid Al4C3 favoured; a dose converts or removes nearly all of the main solid within reach, so the amounts may depend on that assumed depth; the co-reactant by itself, from the clean face, goes on depositing its own metal", "250 to 525 °C": "the cycles deposit an excess of the co-reactant's metal, off the film's composition, with solid C favoured; a dose converts or removes nearly all of the main solid within reach, so the amounts may depend on that assumed depth; the co-reactant by itself, from the clean face, goes on depositing its own metal", "550 to 650 °C": "the cycles deposit an excess of the co-reactant's metal, off the film's composition, with solid C favoured; the co-reactant by itself, from the clean face, goes on depositing its own metal"}, "°C": [100, 150, 200, 250, 300, 350, 400], "Ru in a cycle": [0, 0.19, 1.5, 2.9, 2.9, 2.9, 2.9], "Al in a cycle": [4600000, 13000000, 13000000, 12000000, 12000000, 11000000, 11000000], "Ru from the precursor alone, with no sink for its carbon": [0, 0, 0, 0, 0, 0, 0], "Ru from the precursor alone, if its residues can form solids, and its carbon graphite, with no barrier": [0.0054, 0.37, 11, 150, 1400, 10000, 40000], "atoms from AlH3(N(CH3)3) alone, in one dose after a long exposure of the clean face": [4600000, 13000000, 13000000, 12000000, 12000000, 11000000, 11000000], "C left in broken ligands by its first dose": [5.4, 6.8, 16, 16, 16, 16, 16]}, "RPBE": {"outcomes": {"50 to 400 °C": "the cycles deposit an excess of the co-reactant's metal, with solid C favoured; the co-reactant by itself, from the clean face, goes on depositing its own metal", "425 to 650 °C": "the cycles deposit an excess of the co-reactant's metal, off the film's composition, with solid C favoured; the co-reactant by itself, from the clean face, goes on depositing its own metal"}, "°C": [100, 150, 200, 250, 300, 350, 400], "Ru in a cycle": [0, 0.0097, 0.016, 0.019, 0.025, 0.063, 0.13], "Al in a cycle": [1500, 27000, 300000, 2300000, 12000000, 11000000, 11000000], "Ru from the precursor alone, with no sink for its carbon": [0.017, 0, 0, 0, 0.0062, 0.0097, 0], "Ru from the precursor alone, if its residues can form solids, and its carbon graphite, with no barrier": [0.021, 0.26, 1.2, 7.1, 44, 220, 910], "atoms from AlH3(N(CH3)3) alone, in one dose after a long exposure of the clean face": [1500, 27000, 300000, 2300000, 12000000, 11000000, 11000000], "still_changing_in_the_last_cycle": "125 °C", "C left in broken ligands by its first dose": [5.1, 5.4, 6.4, 8.5, 6.3, 4.8, 4.5]}, "rev-vdW-DF2, if every adsorbate crowds every other": {"50 to 650 °C": "the cycles deposit an excess of the co-reactant's metal; the co-reactant by itself, from the clean face, goes on depositing its own metal"}}, "one_simulated_cycle": {"about": "Cycle 23 of rev-vdW-DF2's simulation at 175 °C, on each nm². Only the largest amounts are given.", "doses": [{"dose": "Ru(tmm)(CO)3", "gases_given_off_less_taken_up": {"CO(g)": 1.1, "H2(g)": 1.0, "HCN(g)": 0.48, "Ru(tmm)(CO)3(g)": -0.36}, "left_after_its_purge": {"Al*": 14, "AlH*": 5.7, "CCC*": 4.4, "CHCC*": 0.65, "H*": 0.53, "CO*": 0.24}, "change_in_solids": {"Al(s)": -1.8, "RuAl6(s)": 0.22, "Ru4Al13(s)": 0.034}}, {"dose": "AlH3(N(CH3)3)", "gases_given_off_less_taken_up": {"H2(g)": 16000000, "AlH3(N(CH3)3)(g)": -11000000, "N(CH3)3(g)": 11000000, "CH4(g)": 0.87, "CH3CHCH2(g)": 0.51, "HCN(g)": 0.0085}, "left_after_its_purge": {"Al*": 14, "AlH*": 5.7, "CCC*": 3.8, "CHCC*": 0.78, "H*": 0.74, "CN*": 0.45}, "change_in_solids": {"Al(s)": 11000000}}]}, "simulated_window_up_to_400_°C": {"rev-vdW-DF2": "none", "r²SCAN+rVV10": "none", "optB88-vdW": "none", "RPBE": "none", "agreement": "No functional has one.", "rev-vdW-DF2, if every adsorbate crowds every other": "none"}}